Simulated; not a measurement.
{"formula": "ScNi2", "space_group": "Fd-3m", "property": "relaxed structure and ground state", "method": {"name": "vdW-DF-cx", "program": "VASP 6.6.1", "in_general": "The crystal is relaxed with density functional theory in VASP, a plane-wave PAW code, using vdW-DF-cx, a nonlocal van der Waals functional, with spin. DFT starts from a learned potential's guess (PET-MAD or PET-OMat) where that lies near the starting structure, and from the starting structure too where the guess goes far. A few collinear magnetic orders are tried wherever a moment survives, and the relaxation keeps the starting symmetry unless such an order lowers it. All this is at 0 K, for perfectly ordered crystals, without zero-point energy, spin–orbit coupling or a Hubbard U. VASP gives the energies, forces and stresses, and our own optimiser moves the atoms and the cell, with the stress corrected for the finite cutoff."}, "structure": {"origin_choice": 2, "cell": {"a": 6.827}, "sites": [["Sc", "8a", 0.125, 0.125, 0.125], ["Ni", "16d", 0.5, 0.5, 0.5]], "relaxed_in": "vdW-DF-cx", "starting_structure": "a measured one from the Crystallography Open Database", "before_relaxation": {"space_group": "Fd-3m", "origin_choice": 2, "cell": {"a": 6.906}, "sites": [["Sc", "8a", 0.125, 0.125, 0.125], ["Ni", "16d", 0.5, 0.5, 0.5]]}}, "values": {"volume_Å3_per_atom": 13.26, "density_g_per_cm3": 6.78, "formation_energy_eV_per_atom": -0.548, "band_gap_eV": 0.0, "magnetic_order": "none"}, "measured": ["Measured at an unlisted temperature: a = 6.906 Å (Izvestiya Akademii Nauk SSSR, Metally, page 203, 1984; COD 1522484). The relaxed volume is 3.4% smaller."], "notes_on_the_results": {"notes": ["Relaxed ScNi₂: space group Fd-3m, 6 atoms in the primitive cell, 13.26 Å³ per atom, 6.78 g/cm³", "Neighbours: Sc has 12 Ni at 2.83 Å and 4 Sc at 2.96 Å. Ni has 6 Ni at 2.41 Å and 6 Sc at 2.83 Å [icosahedron].", "Formation energy: −0.548 eV per atom, from hcp Sc (space group P6_3/mmc) and ferromagnetic fcc Ni (space group Fm-3m).", "Magnetism: no moments. No lower state came from starting with parallel spins.", "Band gap (vdW-DF-cx): none, so it is a metal. The density of states at the Fermi level, averaged over about 0.1 eV, is 0.66 per eV per atom."]}, "run_times": {"this_calculation": ["VASP, vdW-DF-cx single point, 5 runs (6 atoms): from 44 s (4×4×4 k-mesh, spin-polarised, light settings) to 76 s (7×7×7 k-mesh, spin-polarised, light settings) on 16 vCPUs, summing to 4.7 min.", "The learned potential PET-OMat, finite-difference Hessian to precondition DFT's relaxation (6 atoms): 10 s on 4 vCPUs (AMD EPYC).", "VASP, vdW-DF-cx relaxation (6 atoms, 6×6×6 k-mesh, 6 steps): 2.9 min on 16 vCPUs (Intel Xeon).", "VASP, vdW-DF-cx single point with band energies (6 atoms, 8×8×8 k-mesh, bands at 68 k-points): 87 s on 16 vCPUs (AMD EPYC).", "Together these used 2.4 vCPU-hours."]}}